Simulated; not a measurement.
{"step": "Ir(MeCp)* → Ir* + (MeCp)*", "abbreviations": {"MeCp": "methylcyclopentadienyl, C6H7"}, "face": "Ir(211)", "about": "Part of a network of reactions for the thermal atomic layer deposition of Ir on itself. The slab was cut from the crystal at rev-vdW-DF2's lattice (a = 3.859 Å), and is 8.5 Å thick, with its lowest 50% of atoms held. It has (111) terraces three atoms wide, between (100) steps. In rev-vdW-DF2's tests of this slab with Cl, CO and an adatom, a finer k-mesh than the energies' moved an energy of adsorption by up to 0.008 eV (0.4%), a wider cell (where the site was the same) by 0.009 eV (0.5%), and more held layers by 0.02 eV (1.2%), where the percentages are of those energies' mean size.", "method": "Plane-wave PAW DFT in our DFT code. rev-vdW-DF2 made the structures and vibrations, from starts that learned potentials proposed, and r²SCAN+rVV10, optB88-vdW and RPBE are single points on those structures. optB88-vdW is close kin to rev-vdW-DF2, so their agreement shows little, and RPBE has no dispersion, so it binds large fragments too weakly. A star marks what is adsorbed. Each fragment is alone in its cell on a clean face, where a film that grows is crowded and rough. Energies are electronic, with no zero-point energy unless they say so. The slab is Ir72, with its lowest 36 atoms held, in a cell of 1.09 nm² by 25 Å, with a dipole correction. Its k-mesh is 2×2 shifted for structures and 3×3 shifted for energies, which are extrapolated from a Gaussian smearing of 0.2 eV. Each energy had a search for lower electronic states. rev-vdW-DF2's also tested for a magnet, and the other methods have spin only where it found one. Wavenumbers are with the slab held still, so by the reduced mass the stretch of a bond to one of its atoms is too low, by up to about half where that atom is much the lighter. Reactants and products are each at their lowest found, and apart, from runs that aren't among those timed here. Atoms count as bonded within 1.22 times the sum of their covalent radii plus 0.1 Å, and hollows of different stacking aren't told apart.", "search": "The learned potential PET-MAD began 32 scans, and refined the lowest, which it also tried at 24 other places. Another learned potential climbed from 32 copies of the lowest tops. DFT tried 3 of the lowest paths, and a lower one may exist. Moves between sites and conformers are taken to be faster than the step. One calculator jumped between all these structures, which is the likely cause of any warning on its trajectory's energy.", "known_errors": ["Against 15 barriers of small molecules on Ru, Rh, Ir and NiAl, derived from measurements (three are those of functionals that match molecular beams, one of them RPBE), the mean absolute error was 0.41 eV (46% of the mean size) in rev-vdW-DF2, 0.50 (55%) in r²SCAN+rVV10, 0.35 (39%) in optB88-vdW and 0.16 (18%) in RPBE. On average rev-vdW-DF2 put the 7 from the gas 0.56 eV (77%) too low, the 5 splittings on the surface 0.29 eV (31%) too low and the 3 recombinations 0.28 eV (22%) too high. In rev-vdW-DF2, 29 differences between them of over 0.2 eV (0.87 on average) were 58% off, and 86% had the right sign. So rev-vdW-DF2 missed our pass mark (0.2 eV and 25%, with differences under 50% off and 85% right in sign). RPBE met it. Trends between faces are barely tested. No measured case had a halogen, a precursor or a large ligand, or was on Mo or a silicide.", "In all 26 whole reactions that were checked against tabulated enthalpies (of metal halides, carbonyls and RuO₄), all four methods put the way from the gaseous precursor to the film too far uphill, by a mean 1.6 to 1.9 eV a molecule (47% to 57% of the mean size). Their spread doesn't show this error, and how it's shared among the steps is unknown.", "A random 162 steps were searched again on PET-MAD alone, about three times as hard and from another seed. In rev-vdW-DF2 its top was over 0.1 eV lower (about 14% of a typical barrier) in 24, and that much higher in 11. Only 10 of the lower ones were converged saddles that lead to the products, and those were at most 0.5 eV lower.", "As a test of the program alone, VASP made r²SCAN+rVV10 single points on the same structures for 1099 steps of smaller fragments without spin. Its barriers differed from our DFT code's by a mean 0.004 eV (0.6% of their mean size), and by at most 0.03."], "outcome": "The top is a saddle that was converged on DFT's forces, with a negative curvature along its mode. DFT relaxations from its two sides gave the structures before and after it. Those could stop at 0.05 eV/Å, so either may be a shelf and no true minimum. It's the highest point of a path of several stages, not all of which DFT followed. The saddle's mode hardly changes the reacting Ir–C distance, so it's mainly another motion, such as a turn, a slide or an approach to the slab.", "top_above_the_reactants_eV": {"rev-vdW-DF2": 1.41, "r²SCAN+rVV10": 1.53, "optB88-vdW": 1.35, "RPBE": 1.56, "range": "0.21 eV, 14% of their mean size (0.18 eV without RPBE)"}, "reaction_energy_eV": {"rev-vdW-DF2": -0.04, "r²SCAN+rVV10": -0.01, "optB88-vdW": 0.03, "RPBE": 0.18, "range": "0.22 eV, of values near zero (0.07 eV without RPBE)", "signs": "differ, but only by RPBE's"}, "rates": {"about": "By transition-state theory, at kT/h over the highest in free energy of the top and the two sides, with no tunnelling, diffusion or count of equivalent paths. Where two fragments meet, a constant is per site, and is to be multiplied by both coverages. The adsorbate's atoms vibrate harmonically on a rigid slab, with imaginary modes and those under 50 cm⁻¹ raised to that, which understates the entropy of what is loosely bound.", "°C": [200, 300, 400], "forward": {"rev-vdW-DF2_zero_point_change_to_the_top_eV": -0.12, "rev-vdW-DF2_prefactor_over_the_top_at_300_°C_per_s": "7.5e+12", "log10_rate_constant_per_s": {"rev-vdW-DF2": [-0.8, 1.6, 3.3], "r²SCAN+rVV10": [-2.2, 0.5, 2.4], "optB88-vdW": [-0.2, 2.1, 3.8], "RPBE": [-2.5, 0.2, 2.2], "range": [2.3, 1.9, 1.6], "range_without_RPBE": [2.0, 1.6, 1.4]}}, "backward": {"rev-vdW-DF2_zero_point_change_to_the_top_eV": -0.1, "rev-vdW-DF2_prefactor_over_the_top_at_300_°C_per_s": "8.2e+13", "log10_rate_constant_per_s": {"rev-vdW-DF2": [-0.5, 2.1, 3.9], "r²SCAN+rVV10": [-1.5, 1.3, 3.2], "optB88-vdW": [0.8, 3.2, 4.9], "RPBE": [0.1, 2.6, 4.3], "range": [2.3, 1.9, 1.7], "range_without_RPBE": [2.3, 1.9, 1.7]}}}, "in_rev-vdW-DF2": {"apart": {"Ir(MeCp)*": "Ir to 5 Ir", "Ir*": "Ir to 5 Ir", "(MeCp)*": "C to 1 Ir (×5)"}, "along_the_path": {"before": {"eV_against_the_top_on_the_structures_mesh": -0.71, "parting_Ir1–C11_Å": 2.19, "bonded": "Ir to 5 Ir; C to 1 Ir (×2)"}, "top": {"eV_against_the_top_on_the_structures_mesh": 0.0, "parting_Ir1–C11_Å": 2.17, "bonded": "Ir to 5 Ir; C to 1 Ir"}, "after": {"eV_against_the_top_on_the_structures_mesh": -1.3, "parting_Ir1–C11_Å": 3.0, "bonded": "Ir to 5 Ir; C to 1 Ir (×5)"}}, "at_the_top": {"bonds_to_the_slab_Å": {"Ir1–Ir(s)": [2.57, 2.57, 2.65, 2.67, 2.72], "C7–Ir(s)": [2.21]}, "own_bonds_Å": {"C2–C6": 1.5, "C6–C7": 1.48, "C7–C9": 1.44, "Ir1–C11": 2.17, "C9–C11": 1.45, "C6–C13": 1.38, "C11–C13": 1.47}, "bader_charge_e": -0.03, "bader_charges_e": {"Ir1": 0.04, "C2": 0.01, "C6": -0.04, "C7": -0.13, "C9": -0.05, "C11": -0.15, "C13": -0.03}, "work_function_eV": {"clean": 5.53, "with_it": 4.51}, "d_band_centre_of_the_bonded_atoms_when_clean_eV": -2.07, "largest_move_of_a_slab_atom_Å": 0.09, "wavenumbers_cm-1": "90i 33 70 81 106 117 140 148 218 231 287 333 537 569 599 654 659 771 784 833 892 938 958 983 990 1003 1154 1198 1252 1292 1321 1361 1383 1416 1497 2753 2860 2936 2969 3031 3096 3113", "structure_Å": "Ir1 0.00 0.00 0.77; C2 2.20 4.44 2.97; H3 1.26 4.86 3.36; H4 2.99 4.55 3.74; H5 2.53 5.09 2.12; C6 2.05 3.00 2.58; C7 3.17 2.14 2.14; H8 4.18 2.29 2.55; C9 2.64 0.81 2.07; H10 3.25 -0.10 2.03; C11 1.22 0.83 2.36; H12 0.83 0.00 2.99; C13 0.92 2.22 2.71; H14 -0.07 2.59 3.00; Ir(s) -1.05 0.98 -1.36; Ir(s) 1.13 -0.81 -1.39; Ir(s) 1.40 1.78 -0.73; Ir(s) -2.44 -0.81 0.04; Ir(s) -0.34 -2.53 0.04; Ir(s) 3.83 2.57 0.08"}}, "run_times": ["a search for a fragment's poses with the learned potential PET-MAD (86 atoms): 836 s on 16 vCPUs (Intel Xeon).", "a search for a step's saddles with the learned potential PET-MAD (86 atoms): 2,149 s on 16 vCPUs (Intel Xeon).", "rev-vdW-DF2 search for a saddle and its ends in our DFT code, with the learned potential PET-MAD choosing the steps (86 atoms): 3,697 s on 16 vCPUs (AMD EPYC).", "rev-vdW-DF2 relaxation of a slab in our DFT code (72 atoms): 37 s on 16 vCPUs (AMD EPYC).", "rev-vdW-DF2 single point on a slab in our DFT code, with a search for lower electronic states, 3 runs (72 to 86 atoms): 23 to 391 s each on 16 vCPUs (AMD EPYC).", "r²SCAN+rVV10 single point on a slab in our DFT code, with a search for lower electronic states, 2 runs (72 to 86 atoms): 120 to 259 s each on 16 vCPUs (AMD EPYC, Intel Xeon).", "optB88-vdW single point on a slab in our DFT code, with a search for lower electronic states, 2 runs (72 to 86 atoms): 48 to 54 s each on 16 vCPUs (AMD EPYC).", "RPBE single point on a slab in our DFT code, with a search for lower electronic states, 2 runs (72 to 86 atoms): 37 to 64 s each on 16 vCPUs (AMD EPYC, Intel Xeon).", "searches for saddles and their ends with a learned potential, and not DFT (86 atoms): 42 s on one shared H100.", "rev-vdW-DF2 force constants of an adsorbate by finite differences in our DFT code, 3 runs (86 atoms): 700 to 2,036 s each on 16 vCPUs (Intel Xeon)."]}